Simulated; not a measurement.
{"property": "hyperfine couplings of a paramagnetic defect, as ESR and ENDOR would see them", "host": "β-Ga₂O₃", "formula": "Ga2O3", "defect": "Ca on a site of Ga next to Ti on a site of Ga", "symbol": "Ca_Ga–Ti_Ga", "charge": 1, "spin_S": "1/2", "lies_on": "site 2 of Ga's 2 kinds (6 O at a mean 2.00 Å in the crystal) and site 2 of Ga's 2 kinds (6 O at a mean 2.00 Å in the crystal)", "method": "Every coupling is calculated by DFT, and not measured, in the plane-wave PAW program VASP 6.6.1 (a patched build), with the tensors as in Szász, Hornos, Marsman and Gali (Phys. Rev. B 88, 075202). Each is under its method's name: the screened hybrid HSE06; DD-PBE0, an unscreened hybrid with a share of 1/ε∞ = 0.265 of exact exchange (with ε∞ from r²SCAN in our DFT code); the meta-GGA r²SCAN; or the GGA PBEsol. With less exact exchange a trapped carrier tends to spread further. The cell has 170 sites, on r²SCAN's lattice from our DFT code, with the Γ point alone, a cutoff of 405 eV and the PAW files Ca_sv_GW, Ga_d_GW, O and Ti_sv. The starting structure and the spin came from an earlier search over sites, shapes and spins, in r²SCAN and HSE06 in our DFT code. HSE06 relaxed it at that spin, aiming at forces under 0.05 eV/Å. Each method was then made self-consistent at that one structure and spin, from HSE06's orbitals. The contact term includes VASP's perturbative term for the core's polarisation at O and Ti, which VASP finds with a GGA's potential in every method. It leaves out the frozen core's polarisation at Ca and Ga. The calculation is scalar-relativistic, with no spin–orbit coupling, and so has no g shift and no orbital term. It has no vibrations either. Nuclear spins, moments and abundances are from EasySpin's table, after Stone (IAEA INDC(NDS)-0658 and 0650).", "lab_check": "For nuclei other than transition-metal guests' own, the method passed its check against 73 measured couplings of 45 centres: HSE06's median error in a coupling's size was 7%, with 65 within 30%. DD-PBE0's was 7%, r²SCAN's 10% and PBEsol's 19%. HSE06's median error in 16 measured quadrupole couplings' sizes was 8%, and 58 of 71 centres had the point group of their source's model. Signs weren't checked, and many of the measured values were read from abstracts or from others' tables. Another 8 measured centres have no finished calculation.", "known_error": "In tests in HSE06 on a few centres, the largest coupling of the atom with the most spin changed by up to 7% in a cell twice as large (5 centres, in SiC, AlN, Si₃N₄ and HfO₂), by up to 3% with a higher cutoff and finer grids (9 centres), and by under 1% when relaxed further (10). In the first two of those tests, weaker couplings changed by up to 11% and 6%. All of those were at the Γ point. For five more centres in smaller cells of InGaZnO₄, In₂O₃ and ZnO, three of them at a mean-value point, the higher cutoff and finer grids changed none by over 4%. In narrower gaps the spin reaches further, and the errors are larger: for Se⁺ in Si, in PBEsol, 512 sites on a mesh changed the nearest Si's coupling by about 20%, and a weaker one by over a factor of two. Each PAW file was tested on a few small radicals or free ions, against all-electron X2C in PySCF in the same functional, with the coupling's operator by our own code. Each isotope below has VASP's error in a for the worst test with s-like spin, and for the worst with pure p or d spin, whose a comes from polarisation alone, where there was such a test. Those errors are percentages of the all-electron HSE06 value, and a positive one lies on the side away from zero. With p or d spin, much of r²SCAN's and PBEsol's difference from HSE06 in a is this error in the core's treatment, so b and the atoms' spins compare the functionals more fairly. The field gradients weren't tested in that way. Quadrupole couplings of B, Zn, Ga, Ge and In may be somewhat off. Searching 61 defects again, with three times the random moves, found a lower state at 7 of their 183 stable charges (4%).", "definitions": "Couplings are for H = S·A·I, with the state's whole spin S, and include the sign of the isotope's magnetic moment. The isotropic part a is the contact term. The axial part b is half of the dipolar principal value of largest size, so an axial tensor has a + 2b along its axis and a − b across it. At g = 2, 28.0 MHz splits a line by 1 mT. Vzz is the electric field gradient's principal value of largest size, and η is |Vxx − Vyy|/|Vzz|. In the methods other than HSE06, b and Vzz are from the principal values whose axes lie nearest to HSE06's. An atom's spin is the net spin, in electrons, of all the space that is nearer to it than to any other atom, so a vacancy's is shared among its neighbours. The parts by angular momentum are those within its PAW sphere, which misses much of a diffuse orbital and can take in some of a neighbour's. Places are in Å from the defect's middle. They and the axes are in the Cartesian frame of the primitive cell below. A small v is a vacancy.", "structure_in_HSE06": {"in_words": "One Ca lies on a 6-fold site of Ga, with 6 O at 2.14 to 2.30 Å. One Ti lies on a 6-fold site of Ga, with 6 O at 1.81 to 2.11 Å. Those two atoms are 3.09 Å apart.", "atoms_as_element_x_y_z_spin": ["Ca -0.01 -1.55 -0.01 0.00", "Ti 0.01 1.55 0.01 0.00", "O 0.39 0.29 -1.24 0.00", "O 0.31 3.06 -1.10 0.00", "O -1.91 1.51 -0.29 0.00", "O -0.13 0.19 1.49 0.00", "O 1.92 1.55 0.70 0.00", "O -0.16 3.08 1.45 0.00", "O -2.11 -1.53 -0.37 0.01", "O 2.07 -1.53 0.82 0.00", "O -0.11 -3.24 1.51 0.00", "O 0.42 -3.37 -1.34 0.85"]}, "spin_on_all_atoms_by_element": {"HSE06": {"Ca": 0.0, "Ga": -0.01, "O": 1.02, "Ti": 0.0}, "DD-PBE0": {"Ca": 0.0, "Ga": -0.01, "O": 1.02, "Ti": 0.0}, "r²SCAN": {"Ca": 0.0, "Ga": -0.02, "O": 1.02, "Ti": 0.0}, "PBEsol": {"Ca": 0.0, "Ga": -0.01, "O": 1.02, "Ti": 0.0}}, "isotopes": {"⁴³Ca": {"I": "7/2", "γ/2π_MHz/T": -2.869, "Q_barn": -0.0408, "natural_abundance_percent": 0.135, "tests_on_radicals": {"with s-like spin": {"all_electron_a_in_HSE06_MHz": -299, "VASP's_error_percent": {"HSE06": 2, "r²SCAN": 3, "PBEsol": 3}}, "VASP's_error_in_b_in_HSE06_percent": -3}}, "⁴⁷Ti": {"I": "5/2", "γ/2π_MHz/T": -2.404, "Q_barn": 0.302, "natural_abundance_percent": 7.44, "tests_on_radicals": {"with pure d spin": {"all_electron_a_in_HSE06_MHz": 54.8, "VASP's_error_percent": {"HSE06": 21, "r²SCAN": -7}}, "with s-like spin": {"all_electron_a_in_HSE06_MHz": -40.1, "VASP's_error_percent": {"HSE06": -18, "r²SCAN": 28, "PBEsol": -20}}, "VASP's_error_in_b_in_HSE06_percent": 6}}, "¹⁷O": {"I": "5/2", "γ/2π_MHz/T": -5.774, "Q_barn": -0.0256, "natural_abundance_percent": 0.038, "tests_on_radicals": {"with s-like spin": {"all_electron_a_in_HSE06_MHz": -275, "VASP's_error_percent": {"HSE06": 3, "r²SCAN": 15, "PBEsol": 6}}, "with pure p spin": {"all_electron_a_in_HSE06_MHz": -58.8, "VASP's_error_percent": {"HSE06": 5, "r²SCAN": 69, "PBEsol": 19}}, "VASP's_error_in_b_in_HSE06_percent": 2}}, "⁶⁹Ga": {"I": "3/2", "γ/2π_MHz/T": 10.248, "Q_barn": 0.171, "natural_abundance_percent": 60.108, "tests_on_radicals": {"with s-like spin": {"all_electron_a_in_HSE06_MHz": 1783, "VASP's_error_percent": {"HSE06": -1, "r²SCAN": -3, "PBEsol": 0}}, "with pure p spin": {"all_electron_a_in_HSE06_MHz": -310, "VASP's_error_percent": {"HSE06": 22, "r²SCAN": 31, "PBEsol": 5}}, "VASP's_error_in_b_in_HSE06_percent": -2}}}, "about_the_shells": "No symmetry was imposed on the runs. The approximate point group has those of the crystal's operations that keep the nearby atoms within 0.07 Å (0.2 Å in a flexible network, if its bonds match), and the main spins and their couplings within 15%, in HSE06 or on a mesh if one was run. Spins and tensors are averaged over it, since the supercell and its k-point often have less symmetry than the defect. Where they split like nuclei by more than that, the group found is too low. A shell is the nuclei of one element that lie about as far from the defect's middle and whose principal values match within about 5% of the largest, by symmetry or by chance. Its values are their mean, and its place, neighbours and axis are those of one of them. Only the defect's own atoms, those with the most spin and the most strongly coupled are given, and none that lies nearly as close to the defect's image in the next cell. The values are for one frozen structure, whose spin can be gathered on fewer atoms than ESR finds. A real centre that hops or tunnels between like distortions shows their average, and one on another of the host's sites may differ.", "approximate_point_group": "C1", "shells": [{"nucleus": "⁴³Ca", "count": 1, "role": "the defect's own", "place_Å": "-0.01 -1.55 -0.01", "from_the_nearest_atom_with_the_most_spin_Å": 2.3, "neighbours": "6 O at 2.14 to 2.30 Å", "spin_on_each_atom": {"HSE06": -0.001, "DD-PBE0": -0.001, "r²SCAN": -0.003, "PBEsol": -0.003}, "spin_in_its_sphere_in_HSE06": {"s": -0.001, "d": -0.001}, "isotropic_a_MHz": {"HSE06": 2.31, "DD-PBE0": 2.26, "r²SCAN": 2.79, "PBEsol": 2.21}, "axial_b_MHz": {"HSE06": -0.44, "DD-PBE0": -0.45, "r²SCAN": -0.3, "PBEsol": -0.18}, "principal_values_in_HSE06_MHz": [2.78, 2.7, 1.43], "axis_of_b_in_HSE06": "0.15 0.84 0.52", "quadrupole_coupling_eQVzz/h_MHz": {"HSE06": -3.89, "DD-PBE0": -3.92, "r²SCAN": -3.71, "PBEsol": -3.34}, "η_in_HSE06": 0.92}, {"nucleus": "⁴⁷Ti", "count": 1, "role": "the defect's own", "place_Å": "0.01 1.55 0.01", "from_the_nearest_atom_with_the_most_spin_Å": 5.12, "neighbours": "6 O at 1.81 to 2.11 Å", "spin_on_each_atom": {"HSE06": 0.0, "DD-PBE0": 0.0, "r²SCAN": 0.0, "PBEsol": 0.0}, "isotropic_a_MHz": {"HSE06": 0.01, "DD-PBE0": 0.01, "r²SCAN": 0.04, "PBEsol": 0.03}, "core's_part_of_a_in_HSE06_MHz": -0.01, "axial_b_MHz": {"HSE06": -0.03, "DD-PBE0": -0.03, "r²SCAN": -0.02, "PBEsol": -0.02}, "principal_values_in_HSE06_MHz": [-0.05, 0.03, 0.03], "quadrupole_coupling_eQVzz/h_MHz": {"HSE06": 12.9, "DD-PBE0": 12.9, "r²SCAN": 12.7, "PBEsol": 13.1}, "η_in_HSE06": 0.39}, {"nucleus": "¹⁷O", "count": 1, "role": "the one with the most spin in HSE06", "place_Å": "0.42 -3.37 -1.34", "neighbours": "2 Ga at 1.91 to 2.07 Å and 1 Ca at 2.30 Å", "spin_on_each_atom": {"HSE06": 0.849, "DD-PBE0": 0.862, "r²SCAN": 0.71, "PBEsol": 0.519}, "spin_in_its_sphere_in_HSE06": {"s": 0.013, "p": 0.676}, "isotropic_a_MHz": {"HSE06": -55.1, "DD-PBE0": -56.4, "r²SCAN": -90.9, "PBEsol": -24.4}, "core's_part_of_a_in_HSE06_MHz": 107, "axial_b_MHz": {"HSE06": -126, "DD-PBE0": -128, "r²SCAN": -107, "PBEsol": -75.9}, "principal_values_in_HSE06_MHz": [-307, 72.2, 69.2], "axis_of_b_in_HSE06": "0.99 -0.05 -0.11", "quadrupole_coupling_eQVzz/h_MHz": {"HSE06": -14.1, "DD-PBE0": -14.4, "r²SCAN": -11.3, "PBEsol": -6.95}, "η_in_HSE06": 0.56}, {"nucleus": "⁶⁹Ga", "count": 1, "place_Å": "-0.16 -3.10 -3.13", "from_the_nearest_atom_with_the_most_spin_Å": 1.91, "neighbours": "4 O at 1.80 to 1.91 Å", "spin_on_each_atom": {"HSE06": -0.005, "DD-PBE0": -0.005, "r²SCAN": -0.006, "PBEsol": -0.003}, "spin_in_its_sphere_in_HSE06": {"s": -0.004, "p": -0.009, "d": 0.005}, "isotropic_a_MHz": {"HSE06": -73.3, "DD-PBE0": -72.7, "r²SCAN": -74.0, "PBEsol": -55.2}, "axial_b_MHz": {"HSE06": 1.93, "DD-PBE0": 1.97, "r²SCAN": 1.55, "PBEsol": 1.6}, "principal_values_in_HSE06_MHz": [-76.3, -74.1, -69.4], "axis_of_b_in_HSE06": "-0.44 0.03 0.90", "quadrupole_coupling_eQVzz/h_MHz": {"HSE06": 36.9, "DD-PBE0": 37.4, "r²SCAN": 32.5, "PBEsol": 28.3}, "η_in_HSE06": 0.29}, {"nucleus": "⁶⁹Ga", "count": 1, "place_Å": "0.01 -4.72 0.18", "from_the_nearest_atom_with_the_most_spin_Å": 2.07, "neighbours": "6 O at 1.93 to 2.07 Å", "spin_on_each_atom": {"HSE06": -0.005, "DD-PBE0": -0.005, "r²SCAN": -0.006, "PBEsol": -0.004}, "spin_in_its_sphere_in_HSE06": {"s": -0.003, "p": -0.005}, "isotropic_a_MHz": {"HSE06": -43.8, "DD-PBE0": -43.2, "r²SCAN": -43.9, "PBEsol": -37.2}, "axial_b_MHz": {"HSE06": -0.56, "DD-PBE0": -0.55, "r²SCAN": -0.6, "PBEsol": -0.33}, "principal_values_in_HSE06_MHz": [-45.0, -43.7, -42.9], "axis_of_b_in_HSE06": "0.83 -0.32 0.46", "quadrupole_coupling_eQVzz/h_MHz": {"HSE06": 15.4, "DD-PBE0": 15.7, "r²SCAN": 12.8, "PBEsol": 10.3}, "η_in_HSE06": 0.57}, {"nucleus": "¹⁷O", "count": 1, "place_Å": "2.76 -4.54 -2.32", "from_the_nearest_atom_with_the_most_spin_Å": 2.79, "neighbours": "3 Ga at 1.84 to 1.97 Å", "spin_on_each_atom": {"HSE06": 0.061, "DD-PBE0": 0.056, "r²SCAN": 0.101, "PBEsol": 0.116}, "spin_in_its_sphere_in_HSE06": {"s": 0.002, "p": 0.056}, "isotropic_a_MHz": {"HSE06": -13.1, "DD-PBE0": -13.1, "r²SCAN": -19.0, "PBEsol": -11.0}, "core's_part_of_a_in_HSE06_MHz": 9.16, "axial_b_MHz": {"HSE06": -11.0, "DD-PBE0": -10.2, "r²SCAN": -16.9, "PBEsol": -18.1}, "principal_values_in_HSE06_MHz": [-35.2, -2.19, -1.93], "axis_of_b_in_HSE06": "0.90 -0.32 -0.29", "quadrupole_coupling_eQVzz/h_MHz": {"HSE06": 4.23, "DD-PBE0": 4.3, "r²SCAN": 3.41, "PBEsol": 3.18}, "η_in_HSE06": 0.48}, {"nucleus": "¹⁷O", "count": 1, "place_Å": "-1.87 -4.54 -0.32", "from_the_nearest_atom_with_the_most_spin_Å": 2.76, "neighbours": "3 Ga at 1.86 to 1.95 Å", "spin_on_each_atom": {"HSE06": 0.04, "DD-PBE0": 0.038, "r²SCAN": 0.059, "PBEsol": 0.07}, "spin_in_its_sphere_in_HSE06": {"s": 0.001, "p": 0.036}, "isotropic_a_MHz": {"HSE06": -8.04, "DD-PBE0": -8.27, "r²SCAN": -9.75, "PBEsol": -5.45}, "core's_part_of_a_in_HSE06_MHz": 5.98, "axial_b_MHz": {"HSE06": -7.49, "DD-PBE0": -7.13, "r²SCAN": -10.4, "PBEsol": -11.3}, "principal_values_in_HSE06_MHz": [-23.0, -0.71, -0.4], "axis_of_b_in_HSE06": "0.73 0.38 -0.57", "quadrupole_coupling_eQVzz/h_MHz": {"HSE06": 6.71, "DD-PBE0": 6.72, "r²SCAN": 6.18, "PBEsol": 5.86}, "η_in_HSE06": 0.15}, {"nucleus": "⁶⁹Ga", "count": 1, "place_Å": "3.12 -6.08 -3.49", "from_the_nearest_atom_with_the_most_spin_Å": 4.39, "neighbours": "6 O at 1.94 to 2.08 Å", "spin_on_each_atom": {"HSE06": 0.0, "DD-PBE0": 0.0, "r²SCAN": 0.0, "PBEsol": 0.0}, "spin_in_its_sphere_in_HSE06": {"d": 0.001}, "isotropic_a_MHz": {"HSE06": -9.1, "DD-PBE0": -8.32, "r²SCAN": -14.6, "PBEsol": -11.7}, "axial_b_MHz": {"HSE06": 0.75, "DD-PBE0": 0.72, "r²SCAN": 0.82, "PBEsol": 0.73}, "principal_values_in_HSE06_MHz": [-9.98, -9.71, -7.6], "axis_of_b_in_HSE06": "-0.15 0.79 0.60", "quadrupole_coupling_eQVzz/h_MHz": {"HSE06": 12.4, "DD-PBE0": 12.4, "r²SCAN": 12.1, "PBEsol": 11.9}, "η_in_HSE06": 0.26}], "agreement_between_methods": {"about": "Each is against HSE06. The overlap is 1 − Σ|s − s′|/Σ(|s| + |s′|) over all atoms, and is 1 where their spins are the same. The counts and the mean are over the shells above that have a principal value of 5 MHz or more in HSE06, and the mean is of the changes' sizes, in the principal value whose axis lies nearest to that of HSE06's largest. DD-PBE0 has nearly HSE06's share of exact exchange in this host, so their agreement is little test.", "DD-PBE0": {"overlap_of_the_atoms'_spins": 0.99, "shells_with_the_same_sign_of_a": "6 of 6", "same_strongest_shell": true, "mean_change_in_the_largest_principal_value_percent": 3}, "r²SCAN": {"overlap_of_the_atoms'_spins": 0.86, "shells_with_the_same_sign_of_a": "6 of 6", "same_strongest_shell": true, "mean_change_in_the_largest_principal_value_percent": 23}, "PBEsol": {"overlap_of_the_atoms'_spins": 0.68, "shells_with_the_same_sign_of_a": "6 of 6", "same_strongest_shell": true, "mean_change_in_the_largest_principal_value_percent": 28}}, "host_crystal": {"space_group": "C2/m", "primitive_cell_Å": ["0.0000 3.0398 0.0000", "-1.3888 0.0000 5.6410", "6.1283 -1.5199 0.0022"], "supercell_matrix": [[-2, -2, -1], [-4, 1, 0], [1, -1, -2]], "nearest_image_Å": 12.6}, "run_times": ["a rough start in PBEsol or PBEsol+U, an HSE06 relaxation, and the couplings in HSE06 and then in the three other methods, in VASP (170 atoms): 6,695 s on 32 vCPUs (AMD EPYC)."]}